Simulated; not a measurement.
{"formula": "GaF3", "space_group": "Cmcm", "property": "electric field gradients and quadrupole couplings", "method": {"name": "r²SCAN", "program": "dft", "known_error": "In our tests on 74 crystals, 83 quadrupole couplings of various elements lay typically 10% from the measured ones, and within 25% four times in five, though small ones can be far off."}, "notes": ["The gradients are for atoms at rest. Vzz is the tensor's principal value of largest size. A coupling is the size of eQVzz/h, for the isotope's tabulated quadrupole moment Q (Stone, IAEA, INDC(NDS)-0833, 2021). A site's number counts its element's sites in the structure's order.", "The remaining notes are on the crystal's structure and ground state.", "The gap of a halide in r²SCAN is typically 25 to 35% too narrow, by our tests."], "structure": {"cell": {"a": 7.204, "b": 12.325, "c": 7.284}, "sites": [["Ga", "4a", 0, 0, 0], ["Ga", "8d", 0.25, 0.25, 0], ["F", "4c", 0, 0.0413, 0.25], ["F", "8f", 0, 0.2841, 0.0512], ["F", "8g", 0.2098, 0.7163, 0.25], ["F", "16h", 0.1862, 0.104, 0.5468]], "relaxed_in": "r²SCAN", "starting_structure": "a calculated one from the Materials Cloud three-dimensional crystals database, as copied in the data set Massive Atomic Diversity"}, "values": {"sites": {"Ga1": {"Vzz_1e21_V_per_m2": -0.7, "asymmetry": 0.51, "Vzz_axis": "at 46° to its shortest bond (to F)", "isotope": "69Ga", "quadrupole_coupling_size_MHz": 2.89, "highest_NQR_line_MHz": 1.51}, "Ga2": {"Vzz_1e21_V_per_m2": -0.69, "asymmetry": 0.58, "Vzz_axis": "at 43° to its shortest bond (to F)", "isotope": "69Ga", "quadrupole_coupling_size_MHz": 2.85, "highest_NQR_line_MHz": 1.5}, "F1": {"Vzz_1e21_V_per_m2": 14.8, "asymmetry": 0.21}, "F2": {"Vzz_1e21_V_per_m2": 14.8, "asymmetry": 0.2}, "F3": {"Vzz_1e21_V_per_m2": 15.1, "asymmetry": 0.15}, "F4": {"Vzz_1e21_V_per_m2": 14.4, "asymmetry": 0.24}}}, "ground_state": {"method": "r²SCAN", "program": "dft", "energy_above_hull_meV_per_atom": 10, "magnetic_order": "none"}, "notes_on_the_results": {"notes": ["By Löwdin's projections, Ga1's p orbital along the axis of Vzz holds 0.35 electrons, and the two across it 0.34 each on average; Ga2's p orbital along the axis of Vzz holds 0.36 electrons, and the two across it 0.34 each on average. These counts move charge from anions to cations, so they compare only between sites with like neighbours, and to about 0.03 electron. In our tests an imbalance of under 0.2 electron followed the gradient poorly.", "The remaining notes are on the crystal's structure and ground state.", "The crystal lies 10 meV per atom above another structure of this formula, a measured one (COD 8100893) in space group R-3c."]}, "run_times": {"this_property": ["r²SCAN single point with electric field gradients (24 atoms, 135 k-points): 5 s on 16 vCPUs (AMD EPYC).", "r²SCAN single point (24 atoms, 135 k-points): 9 s on 16 vCPUs (AMD EPYC).", "Together these used 3.7 vCPU-minutes."]}}